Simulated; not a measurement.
{"formula": "VCu2", "space_group": "P6/mmm", "property": "relaxed structure and formation energy", "method": {"name": "r²SCAN", "program": "dft", "known_error": "On magnetic metals in our tests, it missed measured formation enthalpies by 0.08 eV per atom and volumes by 2% on average. Its competing phases and elements may have used any of our builds. Put on one zero, their energies agreed within 0.13 meV per atom in nine of ten, but about one magnetic run in fifty ended in another state."}, "notes": ["A learned potential took the relaxation's first steps, and DFT finished it. No distortion of lower symmetry was looked for, except any that an order of spins or orbitals brings, so the crystal may be unstable against one.", "The hull is built from a list of measured and predicted phases of these elements, in the same method. Most of those were relaxed by a learned potential and then loosely by DFT, which in a few left the potential's cell as it was.", "In our tests the cohesive energies of 22 transition metals missed by 0.4 eV per atom on average, and a compound carries its elements' errors in proportion.", "The states at the Fermi level are averaged over about 0.1 eV.", "The formation energy is relative to bcc V and fcc Cu."], "caution": "Some of these results are doubtful; see the notes after them.", "values": {"formation_energy_eV_per_atom": 0.053, "energy_above_hull_meV_per_atom": 53, "cohesive_energy_eV_per_atom": 4.1, "band_gap_eV": 0.0, "states_at_fermi_level_per_eV_per_atom": 0.28, "unenhanced_sommerfeld_coefficient_mJ_per_K2_per_mol_of_atoms": 0.65, "density_g_per_cm3": 8.11, "volume_Å3_per_atom": 12.15, "magnetic_order": "antiferromagnetic", "kind_of_order_is_decided_in_this_method": true, "net_moment_μB_per_formula_unit": 0.0, "dimensions_of_bonding": 3, "is_polar": false, "nearest_neighbours_Å": {"Cu–Cu": 2.4, "V–V": 2.43}, "neighbours": {"V": "2 V at 2.43 Å (180° apart) and 12 Cu at 2.69 Å", "Cu": "5 Cu (3 at 2.40 and 2 at 2.43 Å) and 6 V at 2.69 Å"}, "lowest_mixture_of_other_formulas": [{"formula": "V3Cu2", "space_group": "I4/mmm", "share_of_atoms": 0.556, "formation_energy_eV_per_atom": -0.001, "structure_is_from": "OQMD"}, {"formula": "Cu", "share_of_atoms": 0.444}], "energy_above_that_mixture_meV_per_atom": 53}, "structure": {"cell": {"a": 4.16, "c": 2.432}, "sites": [["V", "1a", 0, 0, 0], ["Cu", "2d", "1/3", "2/3", 0.5]], "relaxed_in": "r²SCAN", "before_relaxation": {"source": "a calculated one from the Alexandria database", "space_group": "P6/mmm", "cell": {"a": 4.194, "c": 2.431}, "sites": [["V", "1a", 0, 0, 0], ["Cu", "2d", "1/3", "2/3", 0.5]]}}, "notes_on_the_results": {"notes": ["Another structure of this formula, one built by analogy with a form of VAu₂, in space group Cmcm, lies 61 meV per atom above the crystal.", "Only some starts reach its moments, and DFT often gives such a metal moments that the real one lacks, so this one's may not be real.", "Its electrons could fill whole bands, but these overlap the next by at least 0.91 eV."]}, "run_times": {"relaxation_and_ground_state": ["The learned potential PET-OMat, first guess at the structure, which DFT may not use (3 atoms): 8 s on 4 vCPUs (Intel Xeon).", "r²SCAN single point, 11 runs: from 4 s (3 atoms, 1,600 k-points, light settings) to 16 s (6 atoms, 800 k-points, spin-polarised, light settings) on 4 vCPUs (AMD EPYC), summing to 86 s.", "r²SCAN relaxation, 4 runs: from 5 s (3 atoms, 1,215 k-points, 5 steps) to 17 s (3 atoms, 7,168 k-points, 6 steps) on 4 vCPUs (AMD EPYC), summing to 42 s.", "r²SCAN single point with band energies (6 atoms, 1,440 k-points, bands at 248 k-points, spin-polarised): 9 s on 16 vCPUs (AMD EPYC).", "Together these used 11 vCPU-minutes."]}}